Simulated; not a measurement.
{"formula": "Ag5AsSe6", "space_group": "C2/m", "property": "Bader charges", "method": {"name": "r²SCAN, with Bader's analysis of the density", "program": "our DFT code", "known_error": "In our tests on over 100 crystals, our DFT code's and VASP's mean charges of an element differed by 0.01 e in the median, and by about 0.3 e at most, in perchlorates, where our DFT code's match a calculation with all the electrons."}, "notes": ["A Bader charge is not an oxidation state: in a salt it's usually smaller, and in an alloy it also counts how the atoms share the space.", "Our own script averages the atoms' charges, and gives any maximum of the density on a bond between two like atoms of a non-metal or metalloid to those atoms.", "Electrons between the atoms, as in an electride, count as an atom's unless the density has a maximum there."], "values": {"mean_charges_e": {"Ag": 0.41, "As": 0.62, "Se": -0.45}, "mean_basin_volumes_Å3": {"Ag": 18.3, "As": 16.9, "Se": 23.8}}, "structure": {"cell": {"a": 6.845, "b": 11.588, "c": 6.783, "beta": 110.73}, "sites": [["Ag", "2a", 0, 0, 0], ["Ag", "4g", 0, 0.3418, 0], ["Ag", "4h", 0, 0.1721, 0.5], ["As", "2d", 0, 0.5, 0.5], ["Se", "4i", 0.2382, 0, 0.7166], ["Se", "8j", 0.2256, 0.3377, 0.7593]], "relaxed_in": "r²SCAN", "starting_structure": "a calculated one from the Alexandria database"}, "ground_state": {"method": "r²SCAN", "program": "our DFT code", "energy_above_hull_meV_per_atom": 48, "magnetic_order": "none"}, "run_times": {"this_property": ["Our DFT code, r²SCAN single point with Bader charges (12 atoms, 360 k-points): 28 s on 16 vCPUs (Intel Xeon)."]}}